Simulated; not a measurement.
{"formula": "C13H22O2", "space_group": "P2_1", "property": "Bader charges", "method": {"name": "r²SCAN+rVV10, with Bader's analysis of the density", "program": "our DFT code", "known_error": "In our tests on over 100 crystals, our DFT code's and VASP's mean charges of an element differed by 0.01 e in the median, and by about 0.3 e at most, in perchlorates, where our DFT code's match a calculation with all the electrons."}, "notes": ["Sites are numbered by element in the order of the structure's list, and are given only where an element's atoms differ by 0.05 e or more.", "A Bader charge is not an oxidation state: in a salt it's usually smaller, and in an alloy it also counts how the atoms share the space.", "Our own script averages the atoms' charges, and gives any maximum of the density on a bond between two like atoms of a non-metal or metalloid to those atoms.", "The remaining notes are on the crystal's structure and ground state.", "In a crystal of molecules, the gap in r²SCAN+rVV10 was typically 35 to 45% narrower than by G₀W₀ in our tests."], "structure": {"cell": {"a": 7.819, "b": 7.117, "c": 10.13, "beta": 90.27}, "sites": [["C", "2a", 0.0061, 0, 0.2023], ["C", "2a", 0.0255, 0.0969, 0.7371], ["C", "2a", 0.1428, 0.6996, 0.2884], ["C", "2a", 0.1607, 0.3912, 0.8263], ["C", "2a", 0.1611, 0.87, 0.1982], ["C", "2a", 0.1824, 0.2284, 0.7243], ["C", "2a", 0.1958, 0.3066, 0.5826], ["C", "2a", 0.2402, 0.1578, 0.48], ["C", "2a", 0.3107, 0.5217, 0.8329], ["C", "2a", 0.3469, 0.1182, 0.7561], ["C", "2a", 0.3884, 0.9675, 0.6537], ["C", "2a", 0.3915, 0.5693, 0.9437], ["C", "2a", 0.4029, 0.0517, 0.5158], ["H", "2a", -0.0045, 0.0664, 0.2992], ["H", "2a", 0.0081, 0.8804, 0.8636], ["H", "2a", 0.0259, 0.1052, 0.022], ["H", "2a", 0.0371, -0.0186, 0.6661], ["H", "2a", 0.0779, 0.3774, 0.5528], ["H", "2a", 0.1354, 0.0564, 0.4719], ["H", "2a", 0.1481, 0.3268, 0.924], ["H", "2a", 0.1505, 0.7413, 0.3925], ["H", "2a", 0.177, 0.8225, 0.096], ["H", "2a", 0.2481, 0.6011, 0.2721], ["H", "2a", 0.2514, 0.2235, 0.3826], ["H", "2a", 0.276, 0.9506, 0.2229], ["H", "2a", 0.2955, 0.4142, 0.5811], ["H", "2a", 0.2886, 0.8592, 0.6533], ["H", "2a", 0.3353, 0.0554, 0.8541], ["H", "2a", 0.3526, 0.5845, 0.7407], ["H", "2a", 0.3529, 0.5117, 0.0383], ["H", "2a", 0.4269, 0.9424, 0.4422], ["H", "2a", 0.4535, 0.218, 0.7612], ["H", "2a", 0.4975, 0.6677, 0.9443], ["H", "2a", 0.5069, 0.8955, 0.6818], ["H", "2a", 0.5125, 0.1478, 0.5129], ["O", "2a", 0.0239, 0.0178, 0.8667], ["O", "2a", 0.0311, 0.1525, 0.1135]], "relaxed_in": "r²SCAN+rVV10", "starting_structure": "a measured one from the Crystallography Open Database"}, "values": {"mean_charges_e": {"C": 0.08, "H": 0.06, "O": -1.21}, "charges_of_unlike_sites_e": {"C1": 0.53, "C2": 0.52, "C3": 0.01, "C4": 0.03, "C5": 0.01, "C6": 0.05, "C7": 0.01, "C8": 0.03, "C9": -0.06, "C10": 0.01, "C11": 0.02, "C12": -0.08, "C13": 0.02, "H1": 0.0, "H2": 0.65, "H3": 0.64, "H4": -0.01, "H5": -0.02, "H6": -0.03, "H7": 0.02, "H8": -0.01, "H9": 0.02, "H10": 0.01, "H11": 0.0, "H12": 0.01, "H13": 0.0, "H14": -0.02, "H15": 0.03, "H16": 0.02, "H17": 0.04, "H18": -0.01, "H19": 0.0, "H20": 0.04, "H21": -0.01, "H22": -0.01}, "mean_basin_volumes_Å3": {"C": 8.2, "H": 6.3, "O": 15.6}}, "ground_state": {"method": "r²SCAN+rVV10", "program": "our DFT code", "energy_above_hull_meV_per_atom": 109, "magnetic_order": "none"}, "run_times": {"this_property": ["Our DFT code, r²SCAN+rVV10 single point with Bader charges (74 atoms, 72 k-points): 38 s on 16 vCPUs (Intel Xeon)."]}}